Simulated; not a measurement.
{"formula": "Ti2CoZn", "space_group": "P4/mmm", "property": "magnetic moments under pressure", "method": {"name": "r²SCAN, from cells of slightly less and more volume with the shape and atoms relaxed, at 0 K", "program": "dft", "known_error": "In our tests of r²SCAN on three strongly magnetic metals, the net moment's fall with pressure was within 12% of the measured one in two of them, but three times too small in YFe₂, and in 29 crystals whose d ln m/d ln V was 1 or more, another meta-GGA found no magnetic order in half, and typically differed by a factor of two in the rest."}, "notes": ["The remaining notes are on the crystal's structure and ground state.", "r²SCAN puts the magnetic metals Cr, Fe and Co too low in energy beside many of their compounds, so one that has been made can seem unstable, most of all where that element is among its competing phases.", "r²SCAN can give a metal moments that are too large, or that the real one lacks, and can choose the wrong order."], "structure": {"cell": {"a": 3.025, "c": 6.277}, "sites": [["Ti", "2g", 0, 0, 0.2341], ["Co", "1c", 0.5, 0.5, 0], ["Zn", "1d", 0.5, 0.5, 0.5]], "relaxed_in": "r²SCAN", "starting_structure": "a calculated one from the Open Quantum Materials Database"}, "values": {"log_moment_slope_with_log_volume": 1.25, "hydrostatic_bulk_modulus_GPa": 135}, "ground_state": {"method": "r²SCAN", "program": "dft", "energy_above_hull_meV_per_atom": 39, "magnetic_order": "antiferromagnetic"}, "notes_on_the_results": {"notes": ["With 2% less and more volume (steps of 0.02 in ln V), and the shape and atoms relaxed, in the same magnetic order, the pressure changes by +2.83 and −2.59 GPa, which is a bulk modulus of 135 GPa. Each 1% of volume changes a by 0.32% and c by 0.35%.", "The integral of the spin density's size, which is 0.62 μB per atom, changes by −2.61% when squeezed and by +2.38% when stretched, so d ln m/d ln V is 1.25."]}, "run_times": {"this_property": ["r²SCAN relaxation in a fixed cell, 5 runs (8 atoms, 768 k-points, spin-polarised): from 9 s to 14 s (both of those: 1 step) on 16 vCPUs (AMD EPYC), summing to 55 s."]}}